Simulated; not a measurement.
{"formula": "La3Ag3Zn8", "space_group": "Immm", "property": "orbital make-up of the electronic states", "method": {"name": "r²SCAN, with Löwdin's projections of the states", "program": "our DFT code", "known_error": "In our tests on 61 crystals, our DFT code and VASP agreed within 0.05 eV on a centre and 1 point on a share nine times in ten, but another choice of orbitals often changes a share by 10 to 60% of itself, and typically moves a centre by 0.1 eV, or by 0.3 for an early metal's d and 0.7 for a metal's p."}, "notes": ["Our DFT code projects the states on free atoms' orbitals, made orthogonal by Löwdin's method, and our own script averages over energy, so counts and shares are approximate.", "A shell's centre is the mean energy of the middle 80% of its filled states, over all its element's atoms, and its marks are the means around their 10% and 90% points. Its count includes its share of the bonds, so a formally empty shell has one too.", "In our tests against measurement (in arXiv:1505.05245 and arXiv:2007.11150), r²SCAN put the d states of Zn and Cd 1.6 to 3.2 eV too high.", "Energies are from the Fermi level, and states are counted down to −12 eV, or −17 for La 5d and Zn 3d. A shell may have gaps between its marks, so its centre is a mean and needn't be a level. Weight in a distant band can pull a mark far out, and the centre too.", "Densities of states are of both spins, and are converged to about 5%, except beside narrow peaks and in dips. Those at the Fermi level are averaged over about 0.1 eV, so beside a steep edge they take in its tail.", "The rest of the states lies in shells that aren't named, such as most elements' outer s, or in no orbital, as between the atoms. Most metals' empty p shells aren't projected on, so their neighbours' counts and shares take in part of that weight.", "The d shell of La is wide enough to take in part of the neighbours' states, so its weight in the filled states and at the Fermi level can be too high.", "The f shell of La is empty in the free atom, so its count is mixed in from other states, and its weight in the filled states and at the Fermi level depends much on the projection."], "values": {"filled_shells": {"La 5d": {"electrons_per_atom": 3.0, "centre_eV": -2.09, "lower_mark_eV": -6.0, "upper_mark_eV": -0.3}, "La 4f": {"electrons_per_atom": 0.2, "centre_eV": -1.51, "lower_mark_eV": -5.6, "upper_mark_eV": -0.2}, "Ag 4d": {"electrons_per_atom": 9.8, "centre_eV": -5.03, "lower_mark_eV": -5.9, "upper_mark_eV": -4.1}, "Zn 3d": {"electrons_per_atom": 10.0, "centre_eV": -7.43, "lower_mark_eV": -7.8, "upper_mark_eV": -7.0}}, "states_at_the_fermi_level_per_eV_per_atom": 0.53, "mean_states_per_eV_per_atom_in_ranges_from_the_fermi_level": {"−1.5 to 0 eV": 0.47, "−0.3 to 0 eV": 0.46, "0 to 0.3 eV": 0.58, "0 to 1.5 eV": 0.47}, "shares_at_the_fermi_level_percent": {"La 5d": 54, "La 4f": 4, "Ag 4d": 2, "Zn 3d": 1, "the rest": 39}, "states_at_the_fermi_level_per_eV_per_atom_of_its_element": {"La 5d": 1.34, "La 4f": 0.11, "Ag 4d": 0.046, "Zn 3d": 0.01}}, "structure": {"cell": {"a": 4.538, "b": 8.969, "c": 13.684}, "sites": [["La", "2a", 0, 0, 0], ["La", "4i", 0, 0, 0.2995], ["Ag", "2d", 0.5, 0, 0.5], ["Ag", "4h", 0, 0.2089, 0.5], ["Zn", "8l", 0, 0.2802, 0.1362], ["Zn", "8l", 0, 0.359, 0.3329]], "relaxed_in": "r²SCAN", "starting_structure": "a calculated one from the Open Quantum Materials Database"}, "ground_state": {"method": "r²SCAN", "program": "our DFT code", "energy_above_hull_meV_per_atom": 10, "magnetic_order": "none"}, "notes_on_the_results": {"notes": ["Within 1.5 eV of the Fermi level the density of states, per eV and atom and averaged over about 0.1 eV, is highest (0.65) at −0.55 eV. It stays above half of that from −1.18 to +0.97 eV. Within 1.5 eV of the Fermi level it is lowest (0.31) at the lower end of that range."]}, "run_times": {"this_property": ["Our DFT code, r²SCAN single point with density of states (14 atoms, 9×9×9 k-mesh, 16×16×16 k-mesh for the density of states): 1.9 min on 16 vCPUs (AMD EPYC)."]}}